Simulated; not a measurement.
{"formula": "NaSrI3", "space_group": "P-6", "property": "refractive index and optical absorption", "method": {"name": "r²SCAN with spin–orbit coupling, by independent particles, with the shift that would give HSE06's gap without the coupling, and without excitons, local fields or phonons", "program": "dft", "known_error": "In our tests it missed 15 measured gaps of compounds of Tl, Pb or Bi by 0.4 eV on average, mostly too low, and eight refractive indices were 4% too high."}, "notes": ["Each transition is smeared by 0.1 eV, which limits how well an onset is placed.", "The onsets rest on HSE06's gap, which is too narrow in such halides, and leave out excitons, which lower a real edge and so take back part of that error. In our tests on five, that gap lay from 1.5 eV under the measured edge of absorption to 0.3 above it.", "The remaining notes are on the crystal's structure and ground state.", "The gap of a halide in r²SCAN+rVV10 is typically 25 to 35% too narrow, by our tests.", "With spin–orbit coupling a gap in r²SCAN+rVV10 is usually too narrow, so it needn't be nearer the real one than the gap without."], "caution": "The crystal's structure or ground state is in some doubt; see the notes after the results.", "structure": {"cell": {"a": 7.636, "c": 4.225}, "sites": [["Na", "1a", 0, 0, 0], ["Sr", "1c", "1/3", "2/3", 0], ["I", "3k", 0.0096, 0.3307, 0.5]], "relaxed_in": "r²SCAN+rVV10", "starting_structure": "a calculated one from the Alexandria database"}, "values": {"refractive_index_at_long_wavelengths": 1.83, "electronic_permittivity": 3.35, "refractive_index_at_589_nm": 1.88, "refractive_index_at_589_nm_by_polarisation": {"across c": 1.85, "along c": 1.93}, "birefringence_at_long_wavelengths": 0.064, "birefringence_at_589_nm": 0.074, "abbe_number": 23, "onset_of_direct_absorption_at_1_per_μm_eV": 4.55, "onset_above_band_gap_eV": 0.37, "onset_of_direct_absorption_at_10_per_μm_eV": 4.69, "direct_absorption_at_589_nm_per_μm": 0, "efficiency_of_an_ideal_solar_cell_0.5_μm_thick_by_direct_absorption_percent": 0.0}, "ground_state": {"method": "r²SCAN+rVV10", "program": "dft", "energy_above_hull_meV_per_atom": 104, "magnetic_order": "none"}, "notes_on_the_results": {"notes": ["Every transition is moved up by 0.52 eV, which without the coupling would make the least direct gap 4.76 eV, as in HSE06. The coupling narrows r²SCAN's least direct gap by 0.21 eV, to 4.02 eV, which the shift makes 4.55 eV. It narrows r²SCAN's band gap by 0.33 eV, and the same change turns the 4.51 eV in HSE06 into 4.18 eV.", "The polarisations' onsets lie close together: their spread, from where one reaches 1 per μm to where all do, is 0.05 eV.", "Up to 12 eV, the mean ε₂, smoothed by 0.1 eV, has peaks of 0.96 at 4.8 eV and 6.5 at 7.4 eV.", "Without the coupling, by the same functional and shift, absorption would reach 1 per μm at 4.76 eV, which is 0.25 eV above its band gap of 4.51 eV; the spread between polarisations would be 0.17 eV; the index at 589 nm would be 1.87; the Abbe number would be 24.3; a film's efficiency would be 0.0%.", "The remaining notes are on the crystal's structure and ground state.", "The crystal's relaxation moved far from the starting structure.", "Another structure of this formula, one built by analogy with a form of KSrI₃, in space group Cmcm, lies 63 meV per atom below the crystal."]}, "run_times": {"this_property": ["r²SCAN single point, 2 runs (5 atoms): 8 s (225 k-points) and 10 s (54 k-points) on 4 vCPUs (Intel Xeon).", "r²SCAN single point with band energies, 2 runs (5 atoms, 54 k-points): 8 s (bands at 8 k-points) and 19 s (bands at 50 k-points) on 4 vCPUs (Intel Xeon).", "HSE06 single point with band energies (5 atoms, 45 k-points, bands at 4 k-points): 9 s on 16 vCPUs (AMD EPYC).", "r²SCAN+SOC single point with band energies (5 atoms, 54 k-points, with a search for the band edges over many further k-points): 14 s on 16 vCPUs (Intel Xeon).", "r²SCAN+SOC single point with independent-particle optics (5 atoms, 112 k-points, 7,168-point k-mesh for the optics, 152 bands): 3.4 min on 16 vCPUs (AMD EPYC).", "r²SCAN single point with independent-particle optics (5 atoms, 112 k-points, 7,168-point k-mesh for the optics, 76 bands): 70 s on 16 vCPUs (Intel Xeon).", "r²SCAN single point with independent-particle optics (5 atoms, 112 k-points, 76 bands, k·p interpolation between the k-points): 57 s on 4 vCPUs (Intel Xeon).", "Together these used 86 vCPU-minutes."]}}